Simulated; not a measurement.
{"formula": "C14H20ClN", "space_group": "P2_1", "property": "band gap", "method": {"name": "HSE06, without phonons or spin–orbit coupling, but for the values that name the coupling", "program": "dft", "known_error": "In our tests on crystals of molecules or rare-gas atoms, HSE06's gap was 2 to 4.6 eV narrower than our G₀W₀'s and 3.8 narrower than one measured band gap, though 0.3 above one edge of absorption."}, "notes": ["Coordinates of k are in the reciprocal axes of the conventional cell."], "structure": {"cell": {"a": 8.135, "b": 6.978, "c": 11.218, "beta": 102.1}, "sites": [["C", "2a", 0.0052, 0, 0.3864], ["C", "2a", 0.053, 0.2792, 0.7967], ["C", "2a", 0.0649, 0.4832, 0.7506], ["C", "2a", 0.1274, 0.7061, 0.2316], ["C", "2a", 0.1529, 0.8721, 0.4353], ["C", "2a", 0.1731, 0.7726, 0.019], ["C", "2a", 0.2067, 0.729, 0.3649], ["C", "2a", 0.234, 0.8888, 0.5577], ["C", "2a", 0.3163, 0.8478, 0.9632], ["C", "2a", 0.334, 0.6023, 0.4187], ["C", "2a", 0.364, 0.7673, 0.6098], ["C", "2a", 0.4143, 0.758, 0.1761], ["C", "2a", 0.4141, 0.6221, 0.5399], ["C", "2a", 0.4731, 0.8467, 0.0682], ["H", "2a", 0.0033, 0.0811, 0.2009], ["H", "2a", 0.0395, 0.1489, 0.4101], ["H", "2a", 0.052, 0.8403, 0.9847], ["H", "2a", 0.0938, 0.4654, 0.5639], ["H", "2a", 0.1082, 0.2684, 0.8942], ["H", "2a", 0.125, 0.1818, 0.7505], ["H", "2a", 0.134, 0.5555, 0.2059], ["H", "2a", 0.1588, 0.6172, 0.0097], ["H", "2a", 0.1961, 0.5295, 0.7707], ["H", "2a", 0.1925, 1.0002, 0.6123], ["H", "2a", 0.2267, 0.9592, 0.1652], ["H", "2a", 0.2887, 0.9929, 0.9291], ["H", "2a", 0.3328, 0.7583, 0.887], ["H", "2a", 0.3691, 0.4872, 0.3641], ["H", "2a", 0.429, 0.7847, 0.7041], ["H", "2a", 0.4201, 0.6015, 0.176], ["H", "2a", 0.4231, 0.2673, 0.9556], ["H", "2a", 0.4775, 0.8133, 0.2645], ["H", "2a", 0.4852, 0.4934, 0.9098], ["H", "2a", 0.5164, 0.5266, 0.5792], ["N", "2a", 0.2308, 0.8098, 0.1531], ["Cl", "2a", 0.2639, 0.25, 0.146]], "relaxed_in": "r²SCAN+rVV10", "starting_structure": "a measured one from the Crystallography Open Database"}, "values": {"band_gap_eV": 5.14, "gap_type": "indirect", "valence_top_at": "zone-boundary point k = (0.5, 0, −0.5)", "conduction_bottom_at": "zone-boundary point k = (0.5, 0.5, −0.5)", "least_direct_gap_eV": 5.2, "least_direct_gap_at": "zone-boundary point k = (0.5, 0, −0.5)", "band_gap_with_spin_orbit_eV": 5.14}, "ground_state": {"method": "r²SCAN+rVV10", "program": "dft", "energy_above_hull_meV_per_atom": 117, "band_gap_eV": 4.34, "magnetic_order": "none"}, "notes_on_the_results": {"notes": ["Spin–orbit coupling doesn't change the gap in r²SCAN on this structure, and so is taken not to change HSE06's."]}, "run_times": {"this_property": ["HSE06 single point with band energies (72 atoms, 12 k-points, bands at 6 k-points): 35 s on 16 vCPUs (AMD EPYC).", "r²SCAN single point, 2 runs (72 atoms): 18 s (18 k-points) and 23 s (60 k-points) on 16 vCPUs.", "r²SCAN single point with band energies, 2 runs (72 atoms, 18 k-points): 25 s (bands at 45 k-points) and 37 s (bands at 38 k-points) on 16 vCPUs.", "r²SCAN+SOC single point with band energies (72 atoms, 18 k-points, with a search for the band edges over many further k-points): 2.9 min on 16 vCPUs (Intel Xeon).", "Together these used 83 vCPU-minutes.", "Of these, the runs added for a study of the band edges with spin–orbit coupling (methods run: r²SCAN, r²SCAN+SOC) used 73 vCPU-minutes.", "A calculation may also rest on runs that weren't added for it."]}}